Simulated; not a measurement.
{"formula": "NbCoNiB2", "space_group": "I-4m2", "property": "optical response and colour of a metal", "method": {"name": "r²SCAN", "program": "dft", "known_error": "In our tests on 21 metals, its reflectance near 633 nm missed the measured one by 4 percentage points in the median, but by 19 to 28 in copper, TiN and AuAl₂, and in an earlier test by 38 in VN."}, "notes": ["The spectrum is that of independent particles, without local fields or spin–orbit coupling. The free electrons' damping isn't calculated, but taken as 0.1 eV. The transitions between bands are smeared by 0.1 eV, and their lifetimes, which would smooth peaks and dips, are left out.", "A reflectance is a flat surface's at normal incidence, and the colour is that of its mirror reflection in daylight. They and ε are means over polarisations. The film is free-standing and has that mean ε, and the sunlight is AM1.5G. The sphere is far smaller than the wavelength, and a value for a range is a mean over photon energy.", "The lowest plasmon is taken as the first energy at which ε₁ rises through zero with an ε₂ under 2, or under 5 if that zero is sharp. The strongest peak of energy loss can lie far higher. Over 8 eV ε₁ often grazes zero, so the plasmon can be many eV wide, and another zero could have counted. Its energy hasn't been tested against measurement.", "The remaining notes are on the crystal's structure and ground state.", "r²SCAN puts the magnetic metals Cr, Fe and Co too low in energy beside many of their compounds, so one that has been made can seem unstable, most of all where that element is among its competing phases."], "structure": {"cell": {"a": 3.333, "c": 8.621}, "sites": [["Nb", "2a", 0, 0, 0], ["Co", "2c", 0, 0.5, 0.25], ["Ni", "2d", 0, 0.5, 0.75], ["B", "4e", 0, 0, 0.3951]], "relaxed_in": "r²SCAN", "starting_structure": "a calculated one from the Open Quantum Materials Database"}, "values": {"unscreened_plasma_energy_of_free_electrons_eV": 5.39, "least_unscreened_plasma_energy_over_polarisations_eV": 4.52, "polarisation_of_plasmon_and_onset": "along c", "lowest_plasmon_eV": 21.32, "interband_onset_eV": null, "reflectance_percent": {"450 nm": 49, "550 nm": 56, "633 nm": 61, "650 nm": 61}, "permittivity_at_633_nm": {"ε1": -4.8, "ε2": 25}, "interband_ε2": {"0.5 eV": 40, "0.75 eV": 44, "1 eV": 34, "1.25 eV": 26, "1.5 eV": 29, "2 eV": 23, "3 eV": 12, "5 eV": 11}, "plasmonic_quality_−ε1/ε2_at_633_nm": 0.2, "colour_CIELAB": {"L*": 80, "a*": 2, "b*": 8, "C*": 8}, "sunlight_absorbed_by_an_opaque_piece_percent": 39, "daylight_through_a_10_nm_film_percent": 23, "width_of_hyperbolic_range_eV": 0.0, "absorption_of_a_small_sphere_in_water_um2_per_um3": {"400 to 700 nm": 16, "700 to 1350 nm": 4.4}, "mean_interband_ε2_from_800_to_2500_nm": 35}, "ground_state": {"method": "r²SCAN", "program": "dft", "energy_above_hull_meV_per_atom": 18, "magnetic_order": "none"}, "notes_on_the_results": {"notes": ["The free electrons' plasma energy is 5.39 eV (4.5 across c and 6.8 along c). The plasmon is given for light polarised along c, where the crystal conducts best. That polarisation's ε₁ first rises through zero at 2.83 eV, but with an ε₂ of 11 that is too damped to count as a plasmon. The lowest zero that is sharp, or has little loss, is the plasmon at 21.32 eV.", "Up to 8 eV, the mean ε₂ of the transitions between bands has a local peak of 10 at 5.8 eV. For light polarised along c, the ε₂ of the transitions between bands is already over 1 at 0.3 eV, the lowest energy that is looked at, so no onset is given. A clear window, in which it stays under 1 just above the plasmon, is looked for only where the plasmon lies under 5 eV.", "At 633 nm, depending on the polarisation, it reflects 62% across c and 60% along c, a contrast of 2 points.", "The absorption of a small sphere of it in water has no strong, clear peak between 0.5 and 5 eV, but rises to 49 μm² per μm³ by 5 eV. The sphere's plasmon needs ε₁ near −3.5 and a small ε₂.", "From 5.78 eV to 6.68 eV, ε₁ is negative for one polarisation and positive for another, and that is the widest of several such stretches. But to count as hyperbolic it has to be larger in size than ε₂ in both, and no such range is 0.05 eV wide. Within that stretch it comes nearest at 5.85 eV, where ε is 0.85 + 8.9i across c and −1.3 + 14i along c."]}, "run_times": {"this_property": ["r²SCAN single point with independent-particle optics (5 atoms, 1,200 k-points, 300-point k-mesh for the optics, 61 bands, k·p interpolation between the k-points): 34 s on 4 vCPUs (AMD EPYC)."]}}